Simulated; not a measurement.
{"material": "amorphous HfO₂ on Ga₂AsSb", "family": "amorphous insulators on silicon, germanium and other cubic channels", "design": {"channel": "Ga2AsSb", "host": "Hf", "guest": null, "share": 0.3, "nitrogen": 0}, "what": "one periodic stack of amorphous HfO₂ and Ga₂AsSb(001), with two interfaces", "formula": "Ga48Hf46As20O104Sb20", "method": "A stack is periodic, with two abrupt interfaces on Ga₂AsSb(001), and has no native oxide, interlayer, hydrogen or fixed charge. Both of the channel's faces end in Ga. The insulator has just enough extra anions to take the electrons of the faces' cut bonds. The channel is an unstrained, ordered cell of eight atoms, and not a random alloy. The insulator was melted and quenched between the faces by the learned potential PET-MAD, with every mass set to 25 u, under restraints that keep the channel whole, its back bonds free of anions, the anions apart and the film unpolarised. Then r²SCAN relaxed it for up to about eight steps at one k-point, with the channel's inner planes held, and lined up the two sides by the potentials at their atoms. The insulator's edges are medians over 6 cells of the glass alone, which PET-MAD quenched and r²SCAN relaxed. They are from PBE0 with 1/ε∞ of exact exchange, in one snapshot of PET-MAD's zero-point and 300 K vibrations. The channel's edges are HSE06's at r²SCAN's lattice, with the valence edge raised as spin–orbit coupling raises r²SCAN's. The code is our DFT code, but for the channel's lattice and spin–orbit shift and the glass's ε∞, which are VASP's.", "check_against_measurements": {"summary": "This method failed its check, against internal photoemission from one group on 12 channels and photoemission from seven groups on silicon. Between channels, a change in the insulator's conduction edge over the channel's valence edge was 0.68 eV off (root mean square), where 0.5 was allowed and predicting no change gives 0.70. A change of insulator was 0.69 eV off for electrons, against 0.64, and 0.87 for holes, against 0.92. Without silica, both were about twice as far off as predicting no change. Against internal photoemission, the conduction edges of insulators other than silica lay 0.5 eV too low on silicon, on average, and 0.5 eV too high on germanium. Barriers for holes were 0.7 eV too high on average, and Al₂O₃'s and HfO₂'s on silicon 0.9 to 2.3 eV too high. Nine of the alloy channels weren't compared, SiGe among them. The channel's gap, which the barrier for electrons subtracts, is unchecked, as are the density, the permittivity and the bonds.", "properties": {}}, "caveats": ["The potential feels no long-range field, and it sets where the ions near the interface end up, and so the interface's dipole. Melting eight pairs again in r²SCAN moved their mean barriers by up to 0.7 eV, and the standard errors leave that out.", "A stack has a gap if r²SCAN gives it over 0.3 eV at its one k-point. The others are averaged in, and the mean is unsound if they are the majority.", "By our own rule, a cell is partly crystallised if its cations' strongest Bragg peak is over half a perfect crystal's. Glassy ones have 0.15 to 0.4 of it, and some lie between.", "The hybrid's gaps of these glasses can miss those of real films by about 2 eV either way. Silica's is 9.9 eV against a measured 8.9 (Afanas'ev and Stesmans, 2000)."], "this_stack": {"electron_barrier_ev": 2.636, "hole_barrier_ev": 3.189, "r2scan_gap_at_one_k_point_ev": 1.208}, "mean_of_all_stacks": {"electron_barrier_ev": 2.563, "hole_barrier_ev": 3.264, "percent_with_a_gap": 100.0}, "partly_crystallised": false, "strongest_bragg_peak_of_the_cations": 0.272, "mean_atom_of_the_channel_faces": {"bonds_to_insulator_anions": 2.062, "bonds_to_insulator_cations": 0.0, "bonds_along_the_face": 0.0, "share_with_under_four_bonds": 0.062}, "largest_force_left_ev_angstrom": 0.072, "quench_ps": 13.8, "structure_from_learned_potential": {"lattice_angstrom": [[11.814, 0.0, 0.0], [0.0, 11.814, 0.0], [0.0, 0.0, 30.915]], "sites_fractional": [["Ga", 0.0223, 0.9963, 0.4684], ["Ga", 0.2342, 0.2341, 0.4651], ["Ga", 0.9601, 0.4646, 0.48], ["Ga", 0.2557, 0.797, 0.4844], ["Ga", 0.4888, 0.9684, 0.4925], ["Ga", 0.7554, 0.2349, 0.4769], ["Ga", 0.4901, 0.4675, 0.4699], ["Ga", 0.8009, 0.7844, 0.4772], ["As", 0.1209, 0.3827, 0.4317], ["Sb", 0.3935, 0.1123, 0.4317], ["As", 0.1429, 0.8764, 0.424], ["Sb", 0.3668, 0.63, 0.4374], ["As", 0.6299, 0.3633, 0.4291], ["Sb", 0.8731, 0.1115, 0.4259], ["As", 0.6283, 0.8712, 0.4389], ["Sb", 0.8747, 0.6194, 0.4293], ["Ga", 0.008, 0.2512, 0.3835], ["Ga", 0.2518, 0.0085, 0.3802], ["Ga", 0.014, 0.7471, 0.3827], ["Ga", 0.2397, 0.5044, 0.3838], ["Ga", 0.51, 0.2455, 0.3814], ["Ga", 0.7311, 0.9923, 0.3829], ["Ga", 0.5107, 0.748, 0.3867], ["Ga", 0.7393, 0.4981, 0.3813], ["As", 0.125, 0.125, 0.3344], ["Sb", 0.375, 0.375, 0.3344], ["As", 0.125, 0.625, 0.3344], ["Sb", 0.375, 0.875, 0.3344], ["As", 0.625, 0.125, 0.3344], ["Sb", 0.875, 0.375, 0.3344], ["As", 0.625, 0.625, 0.3344], ["Sb", 0.875, 0.875, 0.3344], ["Ga", 0.0087, 0.0, 0.2866], ["Ga", 0.2413, 0.25, 0.2866], ["Ga", 0.0087, 0.5, 0.2866], ["Ga", 0.2413, 0.75, 0.2866], ["Ga", 0.5087, 0.0, 0.2866], ["Ga", 0.7413, 0.25, 0.2866], ["Ga", 0.5087, 0.5, 0.2866], ["Ga", 0.7413, 0.75, 0.2866], ["As", 0.125, 0.375, 0.2388], ["Sb", 0.375, 0.125, 0.2388], ["As", 0.125, 0.875, 0.2388], ["Sb", 0.375, 0.625, 0.2388], ["As", 0.625, 0.375, 0.2388], ["Sb", 0.875, 0.125, 0.2388], ["As", 0.625, 0.875, 0.2388], ["Sb", 0.875, 0.625, 0.2388], ["Ga", 0.0087, 0.25, 0.1911], ["Ga", 0.2413, 0.0, 0.1911], ["Ga", 0.0087, 0.75, 0.1911], ["Ga", 0.2413, 0.5, 0.1911], ["Ga", 0.5087, 0.25, 0.1911], ["Ga", 0.7413, 0.0, 0.1911], ["Ga", 0.5087, 0.75, 0.1911], ["Ga", 0.7413, 0.5, 0.1911], ["As", 0.125, 0.125, 0.1433], ["Sb", 0.375, 0.375, 0.1433], ["As", 0.125, 0.625, 0.1433], ["Sb", 0.375, 0.875, 0.1433], ["As", 0.625, 0.125, 0.1433], ["Sb", 0.875, 0.375, 0.1433], ["As", 0.625, 0.625, 0.1433], ["Sb", 0.875, 0.875, 0.1433], ["Ga", 0.0152, 0.9965, 0.0992], ["Ga", 0.2589, 0.2333, 0.096], ["Ga", 0.0116, 0.4999, 0.0938], ["Ga", 0.2439, 0.7484, 0.0937], ["Ga", 0.5107, 0.9977, 0.0904], ["Ga", 0.7332, 0.2555, 0.0963], ["Ga", 0.5004, 0.5107, 0.0953], ["Ga", 0.7481, 0.7423, 0.0933], ["As", 0.144, 0.3658, 0.0565], ["Sb", 0.3795, 0.1226, 0.0335], ["As", 0.129, 0.886, 0.0482], ["Sb", 0.3865, 0.643, 0.0418], ["As", 0.6132, 0.3836, 0.0484], ["Sb", 0.8753, 0.1217, 0.0588], ["As", 0.6382, 0.8697, 0.0448], ["Sb", 0.8836, 0.6291, 0.0385], ["Ga", 0.0181, 0.2385, 0.0165], ["Ga", 0.1933, 0.0352, 0.9915], ["Ga", 0.0068, 0.7934, 0.9944], ["Ga", 0.2731, 0.4745, 0.01], ["Ga", 0.4949, 0.29, 0.9907], ["Ga", 0.7894, 0.9775, 0.0053], ["Ga", 0.5317, 0.77, 0.9861], ["Ga", 0.7049, 0.5232, 0.0008], ["O", 0.2658, 0.6349, 0.7231], ["O", 0.9818, 0.9132, 0.8761], ["O", 0.8904, 0.7874, 0.8202], ["O", 0.9324, 0.4859, 0.5406], ["Hf", 0.8321, 0.6055, 0.5741], ["Hf", 0.9893, 0.0283, 0.9236], ["Hf", 0.3176, 0.8387, 0.5822], ["O", 0.923, 0.3154, 0.6238], ["O", 0.7429, 0.3914, 0.5829], ["O", 0.7428, 0.4445, 0.9498], ["O", 0.7448, 0.5328, 0.8729], ["Hf", 0.1635, 0.5689, 0.7675], ["O", 0.1871, 0.4954, 0.9604], ["Hf", 0.2532, 0.3603, 0.9223], ["O", 0.8191, 0.0519, 0.8088], ["O", 0.9661, 0.9055, 0.6005], ["O", 0.2271, 0.3957, 0.7538], ["O", 0.3542, 0.7041, 0.804], ["O", 0.2501, 0.9987, 0.5769], ["O", 0.1648, 0.2775, 0.8326], ["O", 0.6253, 0.3225, 0.6994], ["O", 0.5039, 0.7225, 0.872], ["Hf", 0.8988, 0.762, 0.7528], ["O", 0.4763, 0.824, 0.5967], ["O", 0.5358, 0.2848, 0.5845], ["O", 0.4305, 0.3119, 0.7634], ["O", 0.9414, 0.5813, 0.9234], ["Hf", 0.365, 0.317, 0.5702], ["O", 0.283, 0.6465, 0.9018], ["O", 0.8326, 0.606, 0.786], ["O", 0.7663, 0.8747, 0.7637], ["O", 0.7547, 0.1365, 0.7287], ["O", 0.6168, 0.7732, 0.6753], ["O", 0.5359, 0.5124, 0.8893], ["O", 0.4783, 0.41, 0.5228], ["Hf", 0.7002, 0.6369, 0.6703], ["O", 0.3756, 0.8699, 0.5137], ["O", 0.1768, 0.7802, 0.5367], ["O", 0.5525, 0.0533, 0.5346], ["Hf", 0.4452, 0.6666, 0.7473], ["O", 0.7211, 0.0951, 0.9774], ["Hf", 0.4242, 0.1313, 0.77], ["Hf", 0.6063, 0.925, 0.7739], ["Hf", 0.2191, 0.1282, 0.86], ["O", 0.8639, 0.3043, 0.8948], ["O", 0.6719, 0.2453, 0.8603], ["Hf", 0.5077, 0.8861, 0.6565], ["O", 0.3576, 0.1896, 0.8269], ["Hf", 0.8734, 0.0197, 0.7412], ["Hf", 0.5821, 0.4661, 0.5778], ["O", 0.7813, 0.7263, 0.6221], ["Hf", 0.2418, 0.0726, 0.6392], ["O", 0.5724, 0.0427, 0.6325], ["O", 0.3548, 0.4366, 0.6787], ["O", 0.8459, 0.4228, 0.7063], ["Hf", 0.9975, 0.305, 0.8517], ["Hf", 0.3933, 0.5874, 0.8551], ["Hf", 0.111, 0.5994, 0.9145], ["O", 0.2349, 0.5228, 0.823], ["Hf", 0.9789, 0.5436, 0.6803], ["Hf", 0.8801, 0.6266, 0.8511], ["O", 0.021, 0.4991, 0.7423], ["O", 0.1794, 0.996, 0.8165], ["O", 0.7024, 0.378, 0.7836], ["O", 0.1635, 0.965, 0.9358], ["O", 0.1255, 0.1274, 0.4783], ["Hf", 0.6774, 0.1385, 0.9203], ["O", 0.5851, 0.2835, 0.94], ["O", 0.2606, 0.1962, 0.9162], ["Hf", 0.6563, 0.396, 0.8947], ["Hf", 0.2596, 0.8239, 0.9189], ["O", 0.0475, 0.988, 0.5291], ["O", 0.185, 0.2329, 0.6716], ["O", 0.8736, 0.3347, 0.4888], ["O", 0.9449, 0.3541, 0.991], ["O", 0.9558, 0.4668, 0.8316], ["Hf", 0.7361, 0.2014, 0.8008], ["O", 0.7735, 0.7494, 0.8819], ["O", 0.1574, 0.9601, 0.6854], ["O", 0.8473, 0.6632, 0.7026], ["O", 0.5912, 0.1283, 0.782], ["O", 0.6687, 0.5871, 0.5521], ["O", 0.0438, 0.6737, 0.8611], ["O", 0.6347, 0.4966, 0.6409], ["O", 0.9163, 0.9157, 0.9721], ["Hf", 0.278, 0.5248, 0.6335], ["Hf", 0.315, 0.8685, 0.8114], ["O", 0.0455, 0.2636, 0.5554], ["Hf", 0.2364, 0.7949, 0.6886], ["O", 0.4137, 0.4895, 0.596], ["O", 0.2053, 0.8064, 0.8567], ["Hf", 0.5668, 0.4169, 0.7491], ["O", 0.8965, 0.2779, 0.7982], ["O", 0.8543, 0.5264, 0.6357], ["O", 0.5428, 0.0539, 0.9143], ["Hf", 0.516, 0.9007, 0.8945], ["O", 0.0015, 0.9145, 0.7711], ["O", 0.5669, 0.9835, 0.7136], ["O", 0.2606, 0.1399, 0.747], ["O", 0.2659, 0.7028, 0.6273], ["O", 0.3638, 0.372, 0.9743], ["Hf", 0.9116, 0.4197, 0.9373], ["O", 0.407, 0.7817, 0.7], ["O", 0.0671, 0.1274, 0.9763], ["O", 0.6115, 0.626, 0.9704], ["O", 0.0804, 0.4001, 0.9026], ["O", 0.3546, 0.9358, 0.8758], ["Hf", 0.9291, 0.7946, 0.644], ["O", 0.5781, 0.57, 0.7224], ["Hf", 0.8809, 0.3183, 0.5559], ["O", 0.1011, 0.1264, 0.6107], ["O", 0.8423, 0.7378, 0.5326], ["O", 0.1157, 0.7415, 0.9513], ["Hf", 0.3064, 0.2975, 0.7079], ["O", 0.3296, 0.9168, 0.6456], ["Hf", 0.7604, 0.368, 0.6517], ["O", 0.0462, 0.1431, 0.8792], ["O", 0.9346, 0.8637, 0.4826], ["O", 0.0574, 0.7085, 0.68], ["Hf", 0.0601, 0.8297, 0.8266], ["O", 0.7564, 0.1955, 0.5378], ["O", 0.0072, 0.1123, 0.7335], ["Hf", 0.0006, 0.8215, 0.5469], ["O", 0.5508, 0.7729, 0.7725], ["O", 0.7135, 0.2036, 0.637], ["Hf", 0.8713, 0.4425, 0.7721], ["O", 0.3477, 0.4119, 0.8743], ["O", 0.2219, 0.3953, 0.5925], ["Hf", 0.0918, 0.3017, 0.6213], ["O", 0.4414, 0.1747, 0.702], ["O", 0.4368, 0.9713, 0.7915], ["O", 0.0601, 0.7049, 0.7764], ["Hf", 0.1395, 0.0191, 0.7467], ["O", 0.2768, 0.2347, 0.5244], ["O", 0.4061, 0.8324, 0.9508], ["O", 0.9858, 0.6892, 0.5917], ["Hf", 0.6227, 0.1446, 0.5805], ["Hf", 0.3095, 0.3636, 0.8102], ["O", 0.6342, 0.9247, 0.8443], ["O", 0.8176, 0.039, 0.9006], ["Hf", 0.6388, 0.6614, 0.9048], ["O", 0.3384, 0.1927, 0.6113], ["O", 0.4534, 0.5094, 0.794], ["O", 0.2341, 0.8616, 0.7534], ["O", 0.1114, 0.4676, 0.6537], ["Hf", 0.1442, 0.1168, 0.5455], ["Hf", 0.6131, 0.1442, 0.6882], ["O", 0.6188, 0.8198, 0.9364], ["O", 0.8936, 0.8893, 0.698], ["Hf", 0.805, 0.9141, 0.8538]]}, "structure_after_r2scan": {"lattice_angstrom": [[11.814, 0.0, 0.0], [0.0, 11.814, 0.0], [0.0, 0.0, 30.915]], "sites_fractional": [["Ga", 0.0121, 0.9963, 0.468], ["Ga", 0.2239, 0.2348, 0.4661], ["Ga", 0.9492, 0.4668, 0.4805], ["Ga", 0.2448, 0.7995, 0.4852], ["Ga", 0.4765, 0.9713, 0.4931], ["Ga", 0.7456, 0.2383, 0.4765], ["Ga", 0.4822, 0.4691, 0.4696], ["Ga", 0.7907, 0.7873, 0.4759], ["As", 0.1133, 0.3838, 0.4323], ["Sb", 0.3857, 0.1159, 0.433], ["As", 0.1369, 0.8783, 0.4241], ["Sb", 0.3606, 0.6329, 0.4384], ["As", 0.6235, 0.3653, 0.429], ["Sb", 0.8656, 0.1145, 0.4263], ["As", 0.621, 0.8745, 0.439], ["Sb", 0.8698, 0.6223, 0.4292], ["Ga", 0.005, 0.2496, 0.3835], ["Ga", 0.25, 0.0072, 0.3804], ["Ga", 0.0124, 0.7463, 0.3826], ["Ga", 0.2376, 0.5034, 0.3844], ["Ga", 0.5067, 0.2428, 0.3814], ["Ga", 0.7285, 0.9917, 0.3826], ["Ga", 0.5081, 0.7472, 0.3868], ["Ga", 0.738, 0.4975, 0.3813], ["As", 0.125, 0.125, 0.3344], ["Sb", 0.375, 0.375, 0.3344], ["As", 0.125, 0.625, 0.3344], ["Sb", 0.375, 0.875, 0.3344], ["As", 0.625, 0.125, 0.3344], ["Sb", 0.875, 0.375, 0.3344], ["As", 0.625, 0.625, 0.3344], ["Sb", 0.875, 0.875, 0.3344], ["Ga", 0.0087, 0.0, 0.2866], ["Ga", 0.2413, 0.25, 0.2866], ["Ga", 0.0087, 0.5, 0.2866], ["Ga", 0.2413, 0.75, 0.2866], ["Ga", 0.5087, 0.0, 0.2866], ["Ga", 0.7413, 0.25, 0.2866], ["Ga", 0.5087, 0.5, 0.2866], ["Ga", 0.7413, 0.75, 0.2866], ["As", 0.125, 0.375, 0.2388], ["Sb", 0.375, 0.125, 0.2388], ["As", 0.125, 0.875, 0.2388], ["Sb", 0.375, 0.625, 0.2388], ["As", 0.625, 0.375, 0.2388], ["Sb", 0.875, 0.125, 0.2388], ["As", 0.625, 0.875, 0.2388], ["Sb", 0.875, 0.625, 0.2388], ["Ga", 0.0087, 0.25, 0.1911], ["Ga", 0.2413, 0.0, 0.1911], ["Ga", 0.0087, 0.75, 0.1911], ["Ga", 0.2413, 0.5, 0.1911], ["Ga", 0.5087, 0.25, 0.1911], ["Ga", 0.7413, 0.0, 0.1911], ["Ga", 0.5087, 0.75, 0.1911], ["Ga", 0.7413, 0.5, 0.1911], ["As", 0.125, 0.125, 0.1433], ["Sb", 0.375, 0.375, 0.1433], ["As", 0.125, 0.625, 0.1433], ["Sb", 0.375, 0.875, 0.1433], ["As", 0.625, 0.125, 0.1433], ["Sb", 0.875, 0.375, 0.1433], ["As", 0.625, 0.625, 0.1433], ["Sb", 0.875, 0.875, 0.1433], ["Ga", 0.0129, 0.9988, 0.0991], ["Ga", 0.2548, 0.2374, 0.0953], ["Ga", 0.0071, 0.5041, 0.0932], ["Ga", 0.2392, 0.7534, 0.0932], ["Ga", 0.5074, 0.0012, 0.0903], ["Ga", 0.7305, 0.2577, 0.0965], ["Ga", 0.498, 0.5128, 0.0956], ["Ga", 0.7447, 0.7469, 0.0932], ["As", 0.1384, 0.3702, 0.0554], ["Sb", 0.3718, 0.1261, 0.0322], ["As", 0.1262, 0.8929, 0.0463], ["Sb", 0.3818, 0.6462, 0.0427], ["As", 0.6085, 0.3846, 0.0484], ["Sb", 0.8731, 0.1252, 0.0592], ["As", 0.6329, 0.8757, 0.045], ["Sb", 0.8786, 0.6346, 0.0377], ["Ga", 0.009, 0.246, 0.0156], ["Ga", 0.1831, 0.0457, 0.9884], ["Ga", 0.9994, 0.8005, 0.9937], ["Ga", 0.2658, 0.4826, 0.0097], ["Ga", 0.4857, 0.2956, 0.9905], ["Ga", 0.7828, 0.9858, 0.0054], ["Ga", 0.5214, 0.7738, 0.9877], ["Ga", 0.6961, 0.5296, 0.0028], ["O", 0.2504, 0.6454, 0.7251], ["O", 0.9705, 0.9241, 0.8729], ["O", 0.8796, 0.794, 0.8193], ["O", 0.9108, 0.4931, 0.5405], ["Hf", 0.8104, 0.6145, 0.5733], ["Hf", 0.9742, 0.0328, 0.9219], ["Hf", 0.3002, 0.8462, 0.5828], ["O", 0.9035, 0.3255, 0.6248], ["O", 0.7222, 0.3947, 0.583], ["O", 0.7313, 0.4582, 0.9502], ["O", 0.7369, 0.5401, 0.8731], ["Hf", 0.1431, 0.5725, 0.7659], ["O", 0.1784, 0.5071, 0.9605], ["Hf", 0.2422, 0.3717, 0.9231], ["O", 0.8064, 0.0651, 0.8082], ["O", 0.9461, 0.9116, 0.6005], ["O", 0.2092, 0.4045, 0.7531], ["O", 0.3528, 0.7194, 0.8067], ["O", 0.231, 0.0064, 0.5775], ["O", 0.1461, 0.2932, 0.8319], ["O", 0.604, 0.3287, 0.6993], ["O", 0.5011, 0.7251, 0.8741], ["Hf", 0.8819, 0.7707, 0.7518], ["O", 0.4583, 0.8336, 0.5968], ["O", 0.5176, 0.2883, 0.5845], ["O", 0.4123, 0.3232, 0.7628], ["O", 0.9317, 0.5952, 0.9238], ["Hf", 0.3468, 0.322, 0.5708], ["O", 0.2731, 0.6582, 0.9002], ["O", 0.8139, 0.615, 0.7855], ["O", 0.7536, 0.8873, 0.7673], ["O", 0.7397, 0.1481, 0.7286], ["O", 0.5866, 0.7711, 0.6724], ["O", 0.529, 0.5148, 0.8897], ["O", 0.4607, 0.4122, 0.5222], ["Hf", 0.6789, 0.6406, 0.6696], ["O", 0.3612, 0.8755, 0.5147], ["O", 0.1621, 0.7851, 0.5373], ["O", 0.5393, 0.0569, 0.5352], ["Hf", 0.4324, 0.6781, 0.7483], ["O", 0.7207, 0.1063, 0.977], ["Hf", 0.4061, 0.1433, 0.772], ["Hf", 0.5909, 0.934, 0.7739], ["Hf", 0.1971, 0.1458, 0.8597], ["O", 0.8458, 0.325, 0.8945], ["O", 0.6608, 0.2468, 0.8604], ["Hf", 0.4872, 0.8953, 0.6568], ["O", 0.3404, 0.2047, 0.828], ["Hf", 0.8577, 0.0303, 0.7409], ["Hf", 0.5624, 0.4697, 0.5771], ["O", 0.7585, 0.7347, 0.6214], ["Hf", 0.2233, 0.0799, 0.6394], ["O", 0.5512, 0.051, 0.6326], ["O", 0.332, 0.4444, 0.678], ["O", 0.8184, 0.4366, 0.7061], ["Hf", 0.9797, 0.3192, 0.8517], ["Hf", 0.388, 0.5966, 0.8558], ["Hf", 0.1006, 0.6085, 0.9126], ["O", 0.2203, 0.5375, 0.8209], ["Hf", 0.9563, 0.5522, 0.679], ["Hf", 0.8676, 0.6369, 0.8504], ["O", 0.0001, 0.5022, 0.7399], ["O", 0.1679, 0.0131, 0.8175], ["O", 0.6835, 0.3867, 0.7836], ["O", 0.153, 0.9743, 0.9336], ["O", 0.1166, 0.1259, 0.4783], ["Hf", 0.665, 0.1414, 0.9205], ["O", 0.5784, 0.2896, 0.9403], ["O", 0.2437, 0.2082, 0.9164], ["Hf", 0.6518, 0.3991, 0.8947], ["Hf", 0.2511, 0.8318, 0.9188], ["O", 0.0271, 0.9932, 0.5294], ["O", 0.1648, 0.2406, 0.6722], ["O", 0.8642, 0.3371, 0.4889], ["O", 0.9358, 0.3635, 0.9911], ["O", 0.9449, 0.4795, 0.8295], ["Hf", 0.72, 0.2106, 0.7998], ["O", 0.7599, 0.7589, 0.8808], ["O", 0.1454, 0.9695, 0.6884], ["O", 0.8258, 0.6731, 0.7019], ["O", 0.5742, 0.1368, 0.7811], ["O", 0.6495, 0.5891, 0.5502], ["O", 0.0327, 0.6821, 0.8595], ["O", 0.6123, 0.5016, 0.6402], ["O", 0.9081, 0.9219, 0.9713], ["Hf", 0.2568, 0.5308, 0.6324], ["Hf", 0.3016, 0.8792, 0.8127], ["O", 0.0262, 0.2693, 0.5563], ["Hf", 0.2185, 0.8031, 0.6907], ["O", 0.3932, 0.4942, 0.5953], ["O", 0.1895, 0.8212, 0.8574], ["Hf", 0.549, 0.4252, 0.7487], ["O", 0.8789, 0.2903, 0.7988], ["O", 0.8299, 0.5352, 0.6349], ["O", 0.5324, 0.0532, 0.9201], ["Hf", 0.5116, 0.9018, 0.8965], ["O", 0.9847, 0.9248, 0.7705], ["O", 0.5626, 0.9867, 0.7122], ["O", 0.2429, 0.1533, 0.7485], ["O", 0.2488, 0.7099, 0.6296], ["O", 0.3561, 0.3802, 0.9737], ["Hf", 0.9001, 0.4343, 0.9386], ["O", 0.3861, 0.8024, 0.7052], ["O", 0.0544, 0.1339, 0.9753], ["O", 0.6007, 0.6307, 0.9733], ["O", 0.0664, 0.4139, 0.9027], ["O", 0.3532, 0.933, 0.8756], ["Hf", 0.9061, 0.802, 0.6436], ["O", 0.5591, 0.5769, 0.7218], ["Hf", 0.8623, 0.326, 0.5562], ["O", 0.0822, 0.1328, 0.6116], ["O", 0.8234, 0.7481, 0.533], ["O", 0.1066, 0.7501, 0.9504], ["Hf", 0.2883, 0.3034, 0.7074], ["O", 0.3104, 0.9231, 0.6456], ["Hf", 0.7393, 0.3738, 0.6515], ["O", 0.0268, 0.1576, 0.8793], ["O", 0.9289, 0.86, 0.4816], ["O", 0.0348, 0.7166, 0.6805], ["Hf", 0.0492, 0.8353, 0.8238], ["O", 0.7404, 0.2026, 0.5373], ["O", 0.9916, 0.1239, 0.7349], ["Hf", 0.9845, 0.8265, 0.5468], ["O", 0.5457, 0.7789, 0.7712], ["O", 0.6967, 0.2081, 0.6374], ["Hf", 0.8525, 0.4528, 0.7715], ["O", 0.3311, 0.4253, 0.874], ["O", 0.2017, 0.3992, 0.5924], ["Hf", 0.0718, 0.3081, 0.6218], ["O", 0.4231, 0.1778, 0.7033], ["O", 0.4196, 0.9792, 0.7875], ["O", 0.0387, 0.7081, 0.7743], ["Hf", 0.1231, 0.031, 0.7488], ["O", 0.2594, 0.2362, 0.5261], ["O", 0.397, 0.836, 0.9519], ["O", 0.9657, 0.6956, 0.5923], ["Hf", 0.6072, 0.1498, 0.5807], ["Hf", 0.2926, 0.3778, 0.8097], ["O", 0.6197, 0.9354, 0.8442], ["O", 0.8036, 0.0424, 0.8993], ["Hf", 0.6333, 0.6629, 0.9072], ["O", 0.3216, 0.201, 0.6139], ["O", 0.4397, 0.5192, 0.7945], ["O", 0.2041, 0.865, 0.7587], ["O", 0.0906, 0.4773, 0.6529], ["Hf", 0.1237, 0.1219, 0.5459], ["Hf", 0.595, 0.1504, 0.6884], ["O", 0.6128, 0.8218, 0.9391], ["O", 0.8727, 0.8981, 0.698], ["Hf", 0.7926, 0.9219, 0.8507]]}, "definitions": "The barrier for holes is the channel's valence edge less the insulator's, and that for electrons is the insulator's conduction edge less the channel's. By our own rule, the glass's valence edge passes over one filled level for every 20 anions, which in oxides usually puts it 0.2 to 0.7 eV under the highest, and with nitrogen can put it further. Its conduction edge passes over up to as many empty levels that are spread over fewer than ten atoms.", "run_times": ["r²SCAN and HSE06 on the channel's crystal in our DFT code (8 atoms): 91 s on 16 vCPUs (AMD EPYC).", "melt, quench and vibrations of the glass with PET-MAD, 6 runs (99 atoms): 858 to 1,550 s each on 4 vCPUs (AMD EPYC, Intel Xeon).", "r²SCAN relaxation of the glass in our DFT code, 6 runs (99 atoms): 121 to 575 s each on 16 vCPUs (AMD EPYC, Intel Xeon).", "levels of the glass in our DFT code, once with HSE06 and twice with dielectric-dependent PBE0, 6 runs (99 atoms): 457 to 883 s each on 16 vCPUs (AMD EPYC, Intel Xeon).", "melt and quench of the insulator on the channel with PET-MAD, 10 runs (238 atoms): 566 to 1,304 s each on 16 vCPUs (AMD EPYC, Intel Xeon).", "r²SCAN relaxation of the stack in our DFT code, 10 runs (238 atoms): 305 to 1,353 s each on 16 vCPUs (AMD EPYC, Intel Xeon)."]}